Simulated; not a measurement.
{"step": "Mo((CH3)3CN)(N(CH3)2)2* → Mo((CH3)3CN)(N(CH3)2)* + N(CH3)2*", "face": "β-Mo₂N(001)", "about": "Part of a network of reactions for the thermal atomic layer deposition of Mo2N on itself. In rev-vdW-DF2 it had the lowest surface energy of 12 endings with the film's own formula, of 8 low-index faces that aren't polar, each in its smallest cell. In rev-vdW-DF2's tests of this slab with Cl, CO and an adatom, a finer k-mesh than the energies' moved an energy of adsorption by up to 0.03 eV (1.3%), a wider cell (where the site was the same) by 0.01 eV (0.4%), and more held layers by 0.01 eV (0.6%), where the percentages are of those energies' mean size. In rev-vdW-DF2 3.5% of the bulk crystal's phonon modes are imaginary, down to 125i cm⁻¹, so it may distort, though this slab didn't. By that functional's static energies this ending would take up more N wherever the film is stable, so a lone fragment here binds to a face that would probably be partly covered. Vibrations are taken on a rigid slab, so by the reduced mass the stretch of a bond to one of its N, other than H's, can be a quarter or more too low. The film is taken to be this form of the crystal, though it may grow in another, or be amorphous.", "method": "Plane-wave PAW DFT in our DFT code. rev-vdW-DF2 made the structures and vibrations, from starts that learned potentials proposed, and r²SCAN+rVV10, optB88-vdW and RPBE are single points on those structures. optB88-vdW is close kin to rev-vdW-DF2, so their agreement shows little, and RPBE has no dispersion, so it binds large fragments too weakly. A star marks what is adsorbed. Each fragment is alone in its cell on a clean face, where a film that grows is crowded and rough. Energies are electronic, with no zero-point energy unless they say so. The slab is Mo108N54, with its lowest 108 atoms held, in a cell of 1.62 nm² by 27.5 Å, with a dipole correction. Its k-mesh is 2×2 shifted for structures and 2×2 shifted for energies, which are extrapolated from a Gaussian smearing of 0.2 eV. Each energy had a search for lower electronic states. rev-vdW-DF2's also tested for a magnet, and the other methods have spin only where it found one. Wavenumbers are with the slab held still, so by the reduced mass the stretch of a bond to one of its atoms is too low, by up to about half where that atom is much the lighter. Reactants and products are each at their lowest found, and apart, from runs that aren't among those timed here. Atoms count as bonded within 1.22 times the sum of their covalent radii plus 0.1 Å, and hollows of different stacking aren't told apart.", "search": "The learned potential PET-MAD began 18 scans and 40 guesses with the bonds half made, and refined the lowest, which it also tried at 24 other places. Another learned potential climbed from 32 copies of the lowest tops. DFT tried 4 of the lowest paths, and a lower one may exist. Moves between sites and conformers are taken to be faster than the step. One calculator jumped between all these structures, which is the likely cause of any warning on its trajectory's energy.", "known_errors": ["Against 15 barriers of small molecules on Ru, Rh, Ir and NiAl, derived from measurements (three are those of functionals that match molecular beams, one of them RPBE), the mean absolute error was 0.41 eV (46% of the mean size) in rev-vdW-DF2, 0.50 (55%) in r²SCAN+rVV10, 0.35 (39%) in optB88-vdW and 0.16 (18%) in RPBE. On average rev-vdW-DF2 put the 7 from the gas 0.56 eV (77%) too low, the 5 splittings on the surface 0.29 eV (31%) too low and the 3 recombinations 0.28 eV (22%) too high. In rev-vdW-DF2, 29 differences between them of over 0.2 eV (0.87 on average) were 58% off, and 86% had the right sign. So rev-vdW-DF2 missed our pass mark (0.2 eV and 25%, with differences under 50% off and 85% right in sign). RPBE met it. Trends between faces are barely tested. No measured case had a halogen, a precursor or a large ligand, or was on Mo or a silicide.", "In all 26 whole reactions that were checked against tabulated enthalpies (of metal halides, carbonyls and RuO₄), all four methods put the way from the gaseous precursor to the film too far uphill, by a mean 1.6 to 1.9 eV a molecule (47% to 57% of the mean size). Their spread doesn't show this error, and how it's shared among the steps is unknown.", "A random 162 steps were searched again on PET-MAD alone, about three times as hard and from another seed. In rev-vdW-DF2 its top was over 0.1 eV lower (about 14% of a typical barrier) in 24, and that much higher in 11. Only 10 of the lower ones were converged saddles that lead to the products, and those were at most 0.5 eV lower.", "As a test of the program alone, VASP made r²SCAN+rVV10 single points on the same structures for 1099 steps of smaller fragments without spin. Its barriers differed from our DFT code's by a mean 0.004 eV (0.6% of their mean size), and by at most 0.03."], "outcome": "On the lowest proposed path DFT couldn't converge this step's saddle, so the barrier is only an estimate, which may be too high or too low. The top is no stationary point: DFT relaxed it with its reacting coordinates held where PET-MAD's path was highest, and with springs on any other bond within the adsorbate that was about to part. ", "reaction_energy_eV": {"rev-vdW-DF2": -0.07, "r²SCAN+rVV10": 0.07, "optB88-vdW": -0.05, "RPBE": -0.43, "range": "0.50 eV, 323% of their mean size (0.14 eV without RPBE)", "signs": "differ"}, "in_rev-vdW-DF2": {"apart": {"Mo((CH3)3CN)(N(CH3)2)2*": "Mo to 4 Mo and 1 N; N to 2 Mo; N to 1 Mo (×2)", "Mo((CH3)3CN)(N(CH3)2)*": "Mo to 4 Mo; N to 1 Mo (×2)", "N(CH3)2*": "N to 2 Mo"}, "at_the_top": {"bonds_to_the_slab_Å": {"Mo1–Mo(s)": [2.66, 2.68, 2.77, 2.81], "N15–Mo(s)": [2.05], "N20–Mo(s)": [2.24], "N29–Mo(s)": [2.16]}, "own_bonds_Å": {"C2–C6": 1.54, "C6–C7": 1.54, "C6–C11": 1.54, "Mo1–N15": 1.9, "C6–N15": 1.47, "Mo1–N20": 2.16, "C16–N20": 1.48, "N20–C21": 1.48, "C25–N29": 1.45, "N29–C30": 1.44, "C30–H31": 1.15}, "bader_charge_e": -0.96, "bader_charges_e": {"Mo1": 0.88, "C2": 0.0, "C6": 0.38, "C7": 0.01, "C11": 0.01, "N15": -1.11, "C16": 0.3, "N20": -1.09, "C21": 0.3, "C25": 0.31, "N29": -1.07, "C30": 0.33}, "work_function_eV": {"clean": 4.16, "with_it": 3.34}, "d_band_centre_of_the_bonded_atoms_when_clean_eV": -0.31, "largest_move_of_a_slab_atom_Å": 0.15, "structure_Å": "Mo1 0.00 0.00 1.56; C2 -1.75 -0.72 4.13; H3 -1.06 -1.55 3.90; H4 -2.29 -0.97 5.05; H5 -1.16 0.20 4.33; C6 -2.70 -0.49 2.95; C7 -3.71 0.62 3.30; H8 -3.21 1.53 3.64; H9 -4.32 0.86 2.41; H10 -4.39 0.27 4.09; C11 -3.48 -1.78 2.67; H12 -2.82 -2.58 2.32; H13 -4.02 -2.13 3.57; H14 -4.29 -1.56 1.92; N15 -1.88 -0.12 1.79; C16 2.80 0.87 2.75; H17 2.64 1.84 2.29; H18 2.47 0.91 3.80; H19 3.89 0.66 2.75; N20 2.10 -0.20 2.02; C21 2.46 -1.46 2.70; H22 1.91 -2.31 2.29; H23 2.24 -1.37 3.78; H24 3.55 -1.65 2.60; C25 1.04 3.73 2.32; H26 0.69 4.75 2.03; H27 2.06 3.57 1.88; H28 1.21 3.75 3.41; N29 0.08 2.72 1.91; C30 -1.20 3.13 2.44; H31 -1.55 4.10 1.94; H32 -1.15 3.37 3.52; H33 -1.96 2.37 2.27; Mo(s) 2.18 -0.05 -0.21; Mo(s) -2.10 -0.02 -0.25; Mo(s) 0.07 -2.01 -0.18; Mo(s) 0.09 2.06 -0.15"}}, "notes": ["Whatever has over nine atoms other than H is in a wider cell than the rest. Each energy is taken against its own cell's clean slab."], "doubts": ["Some of these results are doubtful; see the notes after them."], "notes_on_the_results": {"doubts": ["Mo((CH3)3CN)(N(CH3)2)* had the program's warning on its electronic state: density in vacuum.", "The top had the program's warning on its electronic state: density in vacuum."]}, "run_times": ["a search for a fragment's poses with the learned potential PET-MAD (195 atoms): 1,445 s on 16 vCPUs (AMD EPYC).", "a search for a step's saddles with the learned potential PET-MAD (195 atoms): 3,460 s on 16 vCPUs (AMD EPYC).", "rev-vdW-DF2 search for a saddle and its ends in our DFT code, with the learned potential PET-MAD choosing the steps, 2 runs (195 atoms): 1,174 to 23,259 s each on 16 vCPUs (AMD EPYC, Intel Xeon).", "rev-vdW-DF2 relaxation of a slab in our DFT code (162 atoms): 446 s on 16 vCPUs (Intel Xeon).", "rev-vdW-DF2 single point on a slab in our DFT code, with a search for lower electronic states, 3 runs (162 to 195 atoms): 73 to 807 s each on 16 vCPUs (AMD EPYC, Intel Xeon).", "r²SCAN+rVV10 single point on a slab in our DFT code, with a search for lower electronic states, 2 runs (162 to 195 atoms): 229 to 391 s each on 16 vCPUs (AMD EPYC).", "optB88-vdW single point on a slab in our DFT code, with a search for lower electronic states, 2 runs (162 to 195 atoms): 88 to 131 s each on 16 vCPUs (AMD EPYC, Intel Xeon).", "RPBE single point on a slab in our DFT code, with a search for lower electronic states, 2 runs (162 to 195 atoms): 68 to 153 s each on 16 vCPUs (AMD EPYC, Intel Xeon).", "searches for saddles and their ends with a learned potential, and not DFT (195 atoms): 30 s on one shared H100.", "rev-vdW-DF2 force constants of an adsorbate by finite differences in our DFT code, 6 runs (195 atoms): 1,508 to 5,920 s each on 16 vCPUs (AMD EPYC, Intel Xeon)."]}